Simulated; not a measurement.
{"material": "Cu(111) on V₂C(110) (ζ-Fe₂N structure)", "family": "metal films on conducting carbides and nitrides", "design": {"metal": "Cu(111)", "substrate": "V2C(110)"}, "interface": "Cu(111) on V₂C(110) (ζ-Fe₂N structure)", "metal_structure": "fcc", "model": "A clean film on a clean face, at 0 K. It is strained to a common cell with at least six of its atoms to a layer, and never to a smaller one or a multiple of that, even where the two lattices match, so it usually meets the face at many different sites. The work of adhesion is the work to part them, or twice the metal's surface energy if that is less. The contact angle follows from it by the Young–Dupré equation.", "method": "r²SCAN+rVV10 with PAW at 450 eV, in the DFT code. The learned potential PET-MAD searched for the face's reconstruction and the film's placing, and DFT relaxed the lowest that it found, with the ceramic's lower half held and the film's outer layers rigid. There is no dipole correction. Each material's crystal and surface energy, and an insulator's band edges, were calculated once beforehand, and aren't among this design's timed runs.", "check_against_measurements": {"summary": "The work of adhesion was compared with published wetting, mostly read at second hand (Samsonov 1980, Xiao 1996, Nicholas 1998, Frage 2002, and others). Nearly all is of liquid drops, whose works were divided by 0.78, the median ratio of the liquids' measured tensions to the calculated surface energies. Only six pairs on these crystals were scored, too few for a verdict. Changes between Ag, Cu, Co and Ni on TiN were 0.89 J/m² off, against 1.68 for predicting none. The one change of substrate was 2.7 J/m² off, against a single doubtful angle for Co on ZrN, so the least change is supported only for a change of metal. On TiN and TiC, Ag, Cu, Co and Sn came out 0.5 to 1.2 J/m² too high. Pairs that reacted in the laboratory or were disputed were left out, though some are allowed here, such as Co on TiC. The angle was not scored, and the height is unchecked. Those six are all on the rock salt structure. Two that were found later, Cu on Mo₂C and Ag on Ti₂SnC, were missed by 0.1 and 0.2 J/m². The second was calculated to wet fully, so its value is just twice silver's surface energy. The other structures are unchecked, as are films of Sb, Bi and compounds.", "properties": {"work of adhesion": {"bar": "missed, with an error in a change of 1.30 J/m² where at most 0.45 was allowed, on 4 independent changes where 8 were needed", "least_change_taken_as_resolved": "1.5 J/m²"}}}, "work_of_adhesion_J_per_m2": 3.24, "work_to_part_J_per_m2": 3.24, "work_to_part_before_sides_relax_J_per_m2": 4.2, "work_to_part_by_PET_MAD_J_per_m2": 2.7, "given_back_as_sides_relax_J_per_m2": {"film": 0.75, "ceramic": 0.22}, "contact_angle_degrees": 42, "metal_surface_energy_J_per_m2": 1.85, "ceramic_surface_energy_mean_of_both_faces_J_per_m2": 3.64, "first_layer_above_highest_ceramic_atom_angstrom": 1.75, "first_layer_to_nearest_ceramic_atom": {"Cu–V": {"least_angstrom": 2.29, "mean_angstrom": 2.53, "film_atoms": 20, "film_atoms_near_the_least": 14, "near_means_within_angstrom": 0.35}, "Cu–C": {"least_angstrom": 2.04, "mean_angstrom": 2.92, "film_atoms": 20, "film_atoms_near_the_least": 6, "near_means_within_angstrom": 0.35}}, "in_the_top_angstrom_of_a_cell_of_the_bare_face": "4 V and 2 C", "area_angstrom2": 109.2, "film_principal_strains": [0.0023, -0.0083], "angle_as_laid_between_film_shortest_in_plane_bond_and_face_shortest_repeat_degrees": 0.0, "k_mesh": [5, 1, 1], "crystals": ["V₂C is indexed in Pbcn, with a = 4.503 Å, b = 5.727 Å, c = 4.994 Å, as DFT relaxed it. It started from the Crystallography Open Database's entry 1533881, which PET-MAD relaxed first."], "structure_relaxed_by_PET_MAD": {"cell_angstrom": [[0.0, 4.994, 0.0], [-21.857, 0.0, 0.0], [0.0, 0.0, 28.656]], "elements": ["V", "V", "V", "V", "V", "V", "V", "V", "V", "V", "V", "V", "C", "C", "C", "C", "C", "C", "C", "C", "C", "C", "C", "C", "V", "V", "V", "V", "V", "V", "V", "V", "V", "V", "V", "V", "V", "V", "V", "V", "V", "V", "V", "V", "V", "V", "V", "V", "C", "C", "C", "C", "C", "C", "C", "C", "C", "C", "C", "C", "V", "V", "V", "V", "V", "V", "V", "V", "V", "V", "V", "V", "V", "V", "V", "V", "V", "V", "V", "V", "V", "V", "V", "V", "C", "C", "C", "C", "C", "C", "C", "C", "C", "C", "C", "C", "V", "V", "V", "V", "V", "V", "V", "V", "V", "V", "V", "V", "Cu", "Cu", "Cu", "Cu", "Cu", "Cu", "Cu", "Cu", "Cu", "Cu", "Cu", "Cu", "Cu", "Cu", "Cu", "Cu", "Cu", "Cu", "Cu", "Cu", "Cu", "Cu", "Cu", "Cu", "Cu", "Cu", "Cu", "Cu", "Cu", "Cu", "Cu", "Cu", "Cu", "Cu", "Cu", "Cu", "Cu", "Cu", "Cu", "Cu", "Cu", "Cu", "Cu", "Cu", "Cu", "Cu", "Cu", "Cu", "Cu", "Cu", "Cu", "Cu", "Cu", "Cu", "Cu", "Cu", "Cu", "Cu", "Cu", "Cu", "Cu", "Cu", "Cu", "Cu", "Cu", "Cu", "Cu", "Cu", "Cu", "Cu", "Cu", "Cu", "Cu", "Cu", "Cu", "Cu", "Cu", "Cu", "Cu", "Cu"], "positions_angstrom": [[-3.346, 2.138, 5.5], [-10.632, 2.138, 5.5], [-17.918, 2.138, 5.5], [-6.988, 0.359, 5.5], [-14.273, 0.359, 5.5], [-21.559, 0.359, 5.5], [-4.463, 4.532, 6.363], [-11.749, 4.532, 6.363], [-19.034, 4.532, 6.363], [-0.82, 2.958, 6.362], [-8.106, 2.958, 6.362], [-15.392, 2.958, 6.362], [-6.268, 3.677, 5.989], [-13.554, 3.677, 5.989], [-20.84, 3.677, 5.989], [-2.626, 3.813, 5.989], [-9.911, 3.813, 5.989], [-17.197, 3.813, 5.989], [-0.141, 1.249, 7.144], [-7.427, 1.249, 7.144], [-14.712, 1.249, 7.144], [-3.784, 1.248, 7.144], [-11.07, 1.248, 7.144], [-18.355, 1.248, 7.144], [-1.968, 0.386, 7.074], [-9.254, 0.386, 7.074], [-16.54, 0.386, 7.074], [-5.611, 2.11, 7.074], [-12.897, 2.11, 7.074], [-20.182, 2.11, 7.074], [-3.015, 2.918, 7.968], [-10.301, 2.918, 7.968], [-17.586, 2.918, 7.968], [-6.658, 4.572, 7.967], [-13.944, 4.572, 7.967], [-21.229, 4.572, 7.967], [-0.512, 2.115, 8.883], [-7.798, 2.115, 8.883], [-15.084, 2.115, 8.883], [-4.155, 0.382, 8.883], [-11.441, 0.382, 8.883], [-18.726, 0.382, 8.883], [-1.57, 4.615, 9.702], [-8.856, 4.615, 9.702], [-16.142, 4.615, 9.702], [-5.213, 2.876, 9.702], [-12.499, 2.876, 9.702], [-19.784, 2.876, 9.702], [-7.048, 3.746, 9.756], [-14.334, 3.746, 9.756], [-21.62, 3.746, 9.756], [-3.406, 3.746, 9.756], [-10.691, 3.746, 9.756], [-17.977, 3.746, 9.756], [-0.903, 1.249, 10.664], [-8.201, 1.237, 10.664], [-15.489, 1.251, 10.646], [-4.564, 1.246, 10.646], [-11.831, 1.249, 10.661], [-19.131, 1.26, 10.667], [-6.391, 0.367, 10.692], [-13.666, 0.389, 10.678], [-20.954, 0.381, 10.692], [-2.74, 2.102, 10.662], [-10.022, 2.118, 10.691], [-17.32, 2.129, 10.692], [-3.82, 4.601, 11.512], [-11.057, 4.606, 11.543], [-18.366, 4.632, 11.556], [-0.124, 2.893, 11.546], [-7.437, 2.858, 11.554], [-14.741, 2.886, 11.52], [-5.055, 2.025, 12.44], [-12.253, 2.083, 12.452], [-19.554, 2.151, 12.441], [-1.333, 0.444, 12.469], [-8.615, 0.346, 12.439], [-15.981, 0.458, 12.432], [-6.036, 4.556, 13.344], [-13.302, 4.62, 13.202], [-20.61, 4.648, 13.385], [-2.364, 2.886, 13.14], [-9.668, 2.846, 13.383], [-16.972, 2.935, 13.352], [-4.248, 3.637, 13.222], [-11.494, 3.732, 13.311], [-18.784, 3.826, 13.336], [-0.575, 3.775, 13.32], [-7.845, 3.664, 13.336], [-15.169, 3.828, 13.231], [-5.36, 1.146, 14.356], [-12.774, 1.161, 14.352], [-19.989, 1.281, 14.286], [-1.928, 1.397, 14.388], [-9.042, 1.222, 14.285], [-16.313, 1.352, 14.342], [-3.583, 0.24, 14.159], [-10.893, 0.392, 14.233], [-18.118, 0.448, 14.473], [-7.168, 2.038, 14.47], [-14.501, 2.215, 14.178], [-21.849, 2.106, 14.237], [-1.201, 4.67, 14.966], [-8.313, 4.593, 14.976], [-15.23, 4.833, 14.921], [-4.094, 2.59, 14.915], [-12.088, 2.856, 14.969], [-19.258, 2.901, 14.977], [-22.821, 4.52, 17.271], [-23.018, 6.972, 16.633], [-25.185, 5.814, 16.891], [-27.494, 4.663, 15.989], [-25.092, 8.424, 17.009], [-27.362, 7.127, 16.956], [-29.508, 5.795, 17.057], [-31.797, 4.36, 16.872], [-29.505, 8.268, 16.994], [-31.58, 6.945, 16.099], [-33.95, 5.495, 16.606], [-36.03, 4.028, 16.96], [-33.761, 7.935, 17.278], [-36.13, 6.623, 16.881], [-38.324, 5.352, 17.012], [-40.451, 4.206, 17.002], [-38.448, 7.8, 16.0], [-40.46, 6.678, 17.062], [-20.668, 5.522, 16.09], [-20.867, 8.104, 16.885], [-21.478, 4.247, 19.136], [-21.577, 6.715, 18.839], [-23.804, 5.638, 19.081], [-25.964, 4.435, 19.034], [-23.711, 8.085, 19.04], [-25.929, 6.941, 18.989], [-28.082, 5.677, 19.008], [-30.307, 4.466, 19.018], [-28.121, 8.184, 19.057], [-30.31, 6.949, 19.031], [-32.51, 5.73, 18.84], [-34.652, 4.361, 19.031], [-32.405, 8.2, 19.133], [-34.735, 6.805, 19.081], [-36.859, 5.502, 18.995], [-39.054, 4.25, 19.068], [-36.892, 8.01, 19.013], [-39.02, 6.766, 19.024], [-41.24, 5.502, 19.036], [-41.238, 7.986, 19.026], [-20.114, 4.349, 21.1], [-20.114, 6.846, 21.1], [-22.3, 5.597, 21.1], [-24.486, 4.349, 21.1], [-22.3, 8.094, 21.1], [-24.486, 6.846, 21.1], [-26.671, 5.597, 21.1], [-28.857, 4.349, 21.1], [-26.671, 8.094, 21.1], [-28.857, 6.846, 21.1], [-31.043, 5.597, 21.1], [-33.228, 4.349, 21.1], [-31.043, 8.094, 21.1], [-33.228, 6.846, 21.1], [-35.414, 5.597, 21.1], [-37.6, 4.349, 21.1], [-35.414, 8.094, 21.1], [-37.6, 6.846, 21.1], [-39.785, 5.597, 21.1], [-39.785, 8.094, 21.1], [-23.028, 4.349, 23.156], [-23.028, 6.846, 23.156], [-25.214, 5.597, 23.156], [-27.4, 4.349, 23.156], [-25.214, 8.094, 23.156], [-27.4, 6.846, 23.156], [-29.586, 5.597, 23.156], [-31.771, 4.349, 23.156], [-29.586, 8.094, 23.156], [-31.771, 6.846, 23.156], [-33.957, 5.597, 23.156], [-36.142, 4.349, 23.156], [-33.957, 8.094, 23.156], [-36.142, 6.846, 23.156], [-38.328, 5.597, 23.156], [-40.514, 4.349, 23.156], [-38.328, 8.094, 23.156], [-40.514, 6.846, 23.156], [-20.843, 5.597, 23.156], [-20.843, 8.094, 23.156]]}, "structure_relaxed_by_DFT": {"cell_angstrom": [[0.0, 4.994, 0.0], [-21.857, 0.0, 0.0], [0.0, 0.0, 28.656]], "elements": ["V", "V", "V", "V", "V", "V", "V", "V", "V", "V", "V", "V", "C", "C", "C", "C", "C", "C", "C", "C", "C", "C", "C", "C", "V", "V", "V", "V", "V", "V", "V", "V", "V", "V", "V", "V", "V", "V", "V", "V", "V", "V", "V", "V", "V", "V", "V", "V", "C", "C", "C", "C", "C", "C", "C", "C", "C", "C", "C", "C", "V", "V", "V", "V", "V", "V", "V", "V", "V", "V", "V", "V", "V", "V", "V", "V", "V", "V", "V", "V", "V", "V", "V", "V", "C", "C", "C", "C", "C", "C", "C", "C", "C", "C", "C", "C", "V", "V", "V", "V", "V", "V", "V", "V", "V", "V", "V", "V", "Cu", "Cu", "Cu", "Cu", "Cu", "Cu", "Cu", "Cu", "Cu", "Cu", "Cu", "Cu", "Cu", "Cu", "Cu", "Cu", "Cu", "Cu", "Cu", "Cu", "Cu", "Cu", "Cu", "Cu", "Cu", "Cu", "Cu", "Cu", "Cu", "Cu", "Cu", "Cu", "Cu", "Cu", "Cu", "Cu", "Cu", "Cu", "Cu", "Cu", "Cu", "Cu", "Cu", "Cu", "Cu", "Cu", "Cu", "Cu", "Cu", "Cu", "Cu", "Cu", "Cu", "Cu", "Cu", "Cu", "Cu", "Cu", "Cu", "Cu", "Cu", "Cu", "Cu", "Cu", "Cu", "Cu", "Cu", "Cu", "Cu", "Cu", "Cu", "Cu", "Cu", "Cu", "Cu", "Cu", "Cu", "Cu", "Cu", "Cu"], "positions_angstrom": [[-3.346, 2.138, 5.5], [-10.632, 2.138, 5.5], [-17.918, 2.138, 5.5], [-6.988, 0.359, 5.5], [-14.273, 0.359, 5.5], [-21.559, 0.359, 5.5], [-4.463, 4.532, 6.363], [-11.749, 4.532, 6.363], [-19.034, 4.532, 6.363], [-0.82, 2.958, 6.362], [-8.106, 2.958, 6.362], [-15.392, 2.958, 6.362], [-6.268, 3.677, 5.989], [-13.554, 3.677, 5.989], [-20.84, 3.677, 5.989], [-2.626, 3.813, 5.989], [-9.911, 3.813, 5.989], [-17.197, 3.813, 5.989], [-0.141, 1.249, 7.144], [-7.427, 1.249, 7.144], [-14.712, 1.249, 7.144], [-3.784, 1.248, 7.144], [-11.07, 1.248, 7.144], [-18.355, 1.248, 7.144], [-1.968, 0.386, 7.074], [-9.254, 0.386, 7.074], [-16.54, 0.386, 7.074], [-5.611, 2.11, 7.074], [-12.897, 2.11, 7.074], [-20.182, 2.11, 7.074], [-3.015, 2.918, 7.968], [-10.301, 2.918, 7.968], [-17.586, 2.918, 7.968], [-6.658, 4.572, 7.967], [-13.944, 4.572, 7.967], [-21.229, 4.572, 7.967], [-0.512, 2.115, 8.883], [-7.798, 2.115, 8.883], [-15.084, 2.115, 8.883], [-4.155, 0.382, 8.883], [-11.441, 0.382, 8.883], [-18.726, 0.382, 8.883], [-1.57, 4.615, 9.702], [-8.856, 4.615, 9.702], [-16.142, 4.615, 9.702], [-5.213, 2.876, 9.702], [-12.499, 2.876, 9.702], [-19.784, 2.876, 9.702], [-7.048, 3.746, 9.756], [-14.334, 3.746, 9.756], [-21.62, 3.746, 9.756], [-3.406, 3.746, 9.756], [-10.691, 3.746, 9.756], [-17.977, 3.746, 9.756], [-0.896, 1.239, 10.659], [-8.192, 1.224, 10.666], [-15.485, 1.244, 10.641], [-4.556, 1.253, 10.641], [-11.824, 1.257, 10.659], [-19.12, 1.272, 10.666], [-6.379, 0.363, 10.694], [-13.658, 0.394, 10.648], [-20.938, 0.375, 10.713], [-2.729, 2.103, 10.649], [-10.009, 2.121, 10.713], [-17.308, 2.134, 10.694], [-3.805, 4.61, 11.501], [-11.051, 4.608, 11.534], [-18.347, 4.647, 11.55], [-0.124, 2.882, 11.534], [-7.419, 2.842, 11.548], [-14.734, 2.881, 11.5], [-5.047, 2.059, 12.414], [-12.29, 2.046, 12.451], [-19.536, 2.182, 12.435], [-1.361, 0.447, 12.451], [-8.609, 0.311, 12.434], [-15.975, 0.437, 12.414], [-6.04, 4.612, 13.299], [-13.299, 4.613, 13.101], [-20.603, 4.682, 13.328], [-2.373, 2.875, 13.104], [-9.674, 2.805, 13.329], [-16.969, 2.877, 13.301], [-4.269, 3.662, 13.217], [-11.51, 3.705, 13.283], [-18.761, 3.857, 13.324], [-0.581, 3.782, 13.283], [-7.832, 3.631, 13.323], [-15.197, 3.829, 13.219], [-5.338, 1.185, 14.342], [-12.841, 1.107, 14.382], [-19.984, 1.304, 14.279], [-1.91, 1.386, 14.385], [-9.054, 1.188, 14.278], [-16.267, 1.31, 14.346], [-3.592, 0.259, 14.138], [-10.915, 0.37, 14.196], [-18.132, 0.48, 14.465], [-7.204, 2.014, 14.465], [-14.521, 2.238, 14.139], [-21.843, 2.122, 14.195], [-1.163, 4.651, 14.943], [-8.311, 4.535, 14.966], [-14.935, 4.873, 14.894], [-4.013, 2.618, 14.895], [-12.092, 2.834, 14.944], [-19.241, 2.951, 14.967], [-22.841, 4.518, 17.224], [-23.04, 6.974, 16.534], [-25.193, 5.772, 16.819], [-27.485, 4.636, 15.958], [-25.084, 8.393, 16.997], [-27.363, 7.101, 16.853], [-29.512, 5.769, 16.988], [-31.823, 4.345, 16.803], [-29.509, 8.224, 16.937], [-31.6, 6.93, 16.052], [-33.972, 5.496, 16.53], [-36.017, 4.076, 16.997], [-33.771, 7.95, 17.225], [-36.122, 6.698, 16.824], [-38.292, 5.369, 16.852], [-40.438, 4.248, 16.938], [-38.412, 7.835, 15.962], [-40.443, 6.703, 16.988], [-20.672, 5.54, 16.048], [-20.893, 8.125, 16.807], [-21.458, 4.273, 19.045], [-21.559, 6.735, 18.764], [-23.788, 5.657, 18.999], [-25.948, 4.44, 18.967], [-23.689, 8.096, 18.981], [-25.922, 6.938, 18.91], [-28.066, 5.676, 18.914], [-30.292, 4.451, 18.937], [-28.096, 8.185, 18.96], [-30.29, 6.936, 18.953], [-32.488, 5.728, 18.764], [-34.618, 4.366, 18.983], [-32.386, 8.19, 19.044], [-34.716, 6.805, 19.0], [-36.849, 5.524, 18.908], [-39.023, 4.277, 18.959], [-36.876, 8.022, 18.969], [-38.994, 6.787, 18.914], [-41.218, 5.529, 18.953], [-41.22, 8.014, 18.938], [-20.11, 4.358, 21.002], [-20.11, 6.855, 21.002], [-22.296, 5.606, 21.002], [-24.481, 4.358, 21.002], [-22.296, 8.104, 21.002], [-24.481, 6.855, 21.002], [-26.667, 5.606, 21.002], [-28.852, 4.358, 21.002], [-26.667, 8.104, 21.002], [-28.852, 6.855, 21.002], [-31.038, 5.606, 21.002], [-33.224, 4.358, 21.002], [-31.038, 8.104, 21.002], [-33.224, 6.855, 21.002], [-35.41, 5.606, 21.002], [-37.595, 4.358, 21.002], [-35.41, 8.104, 21.002], [-37.595, 6.855, 21.002], [-39.781, 5.606, 21.002], [-39.781, 8.104, 21.002], [-23.024, 4.358, 23.058], [-23.024, 6.855, 23.058], [-25.21, 5.606, 23.058], [-27.395, 4.358, 23.058], [-25.21, 8.104, 23.058], [-27.395, 6.855, 23.058], [-29.581, 5.606, 23.058], [-31.767, 4.358, 23.058], [-29.581, 8.104, 23.058], [-31.767, 6.855, 23.058], [-33.952, 5.606, 23.058], [-36.138, 4.358, 23.058], [-33.952, 8.104, 23.058], [-36.138, 6.855, 23.058], [-38.324, 5.606, 23.058], [-40.51, 4.358, 23.058], [-38.324, 8.104, 23.058], [-40.51, 6.855, 23.058], [-20.838, 5.606, 23.058], [-20.838, 8.104, 23.058]]}, "run_times": ["search of a film's placings with PET-MAD (188 atoms): 260 s on 16 vCPUs (AMD EPYC).", "r²SCAN+rVV10 relaxation of a slab, 5 runs (80 to 188 atoms): 125 to 1,343 s each on 16 vCPUs (AMD EPYC, Intel Xeon)."]}